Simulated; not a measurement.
{"series": "recombinative desorption, as the site's atoms change (reaction: F* + H* → HF(g); crystal: Si; face: (110); cover of the other sites: H; site: two top atoms that face each other across a trough)", "what_changes": "the site's atoms", "about": "These values are gathered from the members' own records, and the series may have further members that aren't given here. A pair of members is compared in the methods that have both. The methods disagree on it if two put it in opposite orders, each by more than any stated margin, and it's otherwise too close to tell if one is within that margin. Signs are counted likewise. A percentage is null where the mean size is within the margin. Agreement between methods doesn't show that they're right.", "quantities": [{"quantity": "the barrier from the lowest earlier minimum on the surface to the saddle, in eV", "methods_and_checks": [{"for": ["at two top atoms that face each other across a trough (Ge–F and Ge–H)"], "about": "Plane-wave PAW DFT on slabs in the DFT code, with no zero-point terms. A learned potential proposed the structures, r²SCAN+rVV10 converged them, and any other method is a single point on those. This sort of step missed our check against measurements. Against 6 measured barriers to the desorption of H₂ from Si, Ge and diamond, and of HCl and HBr from Ge, with zero-point terms added and the lowest of our mechanisms for each, r²SCAN+rVV10 was off by 0.33 eV on average (15% of their mean size), and too high in 4. On the same structures the error was 0.34 eV (15%) in HSE06-D3(BJ), 0.43 eV (19%) in rev-vdW-DF2, 0.49 eV (21%) in RPBE. Of 8 differences over 0.3 eV between those cases, r²SCAN+rVV10 had the right sign in 8, and was off by 0.63 eV (39%) on average. Most of the references rest on desorption peaks with an assumed prefactor, and are uncertain by about 15%. The largest misses, on diamond, are each for one mechanism. RPBE has no dispersion term, so can put a state that dispersion binds, as it does a large adsorbed molecule, far too high. The methods' agreement is therefore also counted without it."}, {"for": ["at two top atoms that face each other across a trough (Si–F and Ge–H)", "at two top atoms that face each other across a trough (Si–F and Si–H)"], "about": "Plane-wave PAW DFT on slabs in the DFT code, with no zero-point terms. A learned potential proposed the structures, r²SCAN+rVV10 converged them, and any other method is a single point on those. This sort of step missed our check against measurements. Against 6 measured barriers to the desorption of H₂ from Si, Ge and diamond, and of HCl and HBr from Ge, with zero-point terms added and the lowest of our mechanisms for each, r²SCAN+rVV10 was off by 0.33 eV on average (15% of their mean size), and too high in 4. On the same structures the error was 0.34 eV (15%) in HSE06-D3(BJ), 0.43 eV (19%) in rev-vdW-DF2, 0.49 eV (21%) in RPBE. Of 8 differences over 0.3 eV between those cases, r²SCAN+rVV10 had the right sign in 8, and was off by 0.63 eV (39%) on average. Most of the references rest on desorption peaks with an assumed prefactor, and are uncertain by about 15%. The largest misses, on diamond, are each for one mechanism. RPBE has no dispersion term, so can put a state that dispersion binds, as it does a large adsorbed molecule, far too high. The methods' agreement is therefore also counted without it. A value “on a cluster” is a hybrid's on the slab, corrected to the named method on a cluster that is cut from it, and so isn't independent of that hybrid's."}], "members": [{"member": "at two top atoms that face each other across a trough (Ge–F and Ge–H)", "r²SCAN+rVV10": 1.91, "HSE06-D3(BJ)": 1.86, "rev-vdW-DF2": 1.68, "RPBE": 1.65}, {"member": "at two top atoms that face each other across a trough (Si–F and Ge–H)", "note": "Its own record lists a doubt. Its saddle is very loose, or another motion's.", "r²SCAN+rVV10": 2.83, "CCSD(T) on a cluster": 3.0, "HSE06-D3(BJ)": 2.78, "rev-vdW-DF2": 2.54, "RPBE": 2.58, "ωB97M-V on a cluster": 2.89}, {"member": "at two top atoms that face each other across a trough (Si–F and Si–H)", "note": "The path rises with no saddle."}], "agreement": {"margin": 0.03, "all methods but RPBE and CCSD(T) on a cluster and ωB97M-V on a cluster": {"on_each_member's_sign": {"agree": 2, "disagree": 0}, "on_each_pair's_order": {"agree": 1, "disagree": 0}}, "all methods": {"on_each_member's_sign": {"agree": 2, "disagree": 0}, "on_each_pair's_order": {"agree": 1, "disagree": 0}}, "HSE06-D3(BJ) against r²SCAN+rVV10": {"on_each_member's_sign": {"agree": 2, "disagree": 0}, "on_each_pair's_order": {"agree": 1, "disagree": 0}, "mean_difference": -0.05, "mean_absolute_difference_as_percent_of_the_mean_size": 2.1, "mean_absolute_difference_in_changes_between_members_as_percent_of_their_mean_size": 0.0}, "rev-vdW-DF2 against r²SCAN+rVV10": {"on_each_member's_sign": {"agree": 2, "disagree": 0}, "on_each_pair's_order": {"agree": 1, "disagree": 0}, "mean_difference": -0.26, "mean_absolute_difference_as_percent_of_the_mean_size": 11.0, "mean_absolute_difference_in_changes_between_members_as_percent_of_their_mean_size": 6.5}, "RPBE against r²SCAN+rVV10": {"on_each_member's_sign": {"agree": 2, "disagree": 0}, "on_each_pair's_order": {"agree": 1, "disagree": 0}, "mean_difference": -0.255, "mean_absolute_difference_as_percent_of_the_mean_size": 10.8, "mean_absolute_difference_in_changes_between_members_as_percent_of_their_mean_size": 1.1}}}, {"quantity": "the largest rise on the whole way from the reactants to the products, any desorption included, in eV", "methods_and_checks": [{"for": ["at two top atoms that face each other across a trough (Ge–F and Ge–H)"], "about": "Plane-wave PAW DFT on slabs in the DFT code, with no zero-point terms. A learned potential proposed the structures, r²SCAN+rVV10 converged them, and any other method is a single point on those. This sort of step missed our check against measurements. Against 6 measured barriers to the desorption of H₂ from Si, Ge and diamond, and of HCl and HBr from Ge, with zero-point terms added and the lowest of our mechanisms for each, r²SCAN+rVV10 was off by 0.33 eV on average (15% of their mean size), and too high in 4. On the same structures the error was 0.34 eV (15%) in HSE06-D3(BJ), 0.43 eV (19%) in rev-vdW-DF2, 0.49 eV (21%) in RPBE. Of 8 differences over 0.3 eV between those cases, r²SCAN+rVV10 had the right sign in 8, and was off by 0.63 eV (39%) on average. Most of the references rest on desorption peaks with an assumed prefactor, and are uncertain by about 15%. The largest misses, on diamond, are each for one mechanism. RPBE has no dispersion term, so can put a state that dispersion binds, as it does a large adsorbed molecule, far too high. The methods' agreement is therefore also counted without it."}, {"for": ["at two top atoms that face each other across a trough (Si–F and Ge–H)", "at two top atoms that face each other across a trough (Si–F and Si–H)"], "about": "Plane-wave PAW DFT on slabs in the DFT code, with no zero-point terms. A learned potential proposed the structures, r²SCAN+rVV10 converged them, and any other method is a single point on those. This sort of step missed our check against measurements. Against 6 measured barriers to the desorption of H₂ from Si, Ge and diamond, and of HCl and HBr from Ge, with zero-point terms added and the lowest of our mechanisms for each, r²SCAN+rVV10 was off by 0.33 eV on average (15% of their mean size), and too high in 4. On the same structures the error was 0.34 eV (15%) in HSE06-D3(BJ), 0.43 eV (19%) in rev-vdW-DF2, 0.49 eV (21%) in RPBE. Of 8 differences over 0.3 eV between those cases, r²SCAN+rVV10 had the right sign in 8, and was off by 0.63 eV (39%) on average. Most of the references rest on desorption peaks with an assumed prefactor, and are uncertain by about 15%. The largest misses, on diamond, are each for one mechanism. RPBE has no dispersion term, so can put a state that dispersion binds, as it does a large adsorbed molecule, far too high. The methods' agreement is therefore also counted without it. A value “on a cluster” is a hybrid's on the slab, corrected to the named method on a cluster that is cut from it, and so isn't independent of that hybrid's."}], "members": [{"member": "at two top atoms that face each other across a trough (Ge–F and Ge–H)", "r²SCAN+rVV10": 2.11, "HSE06-D3(BJ)": 1.99, "rev-vdW-DF2": 1.98, "RPBE": 1.7}, {"member": "at two top atoms that face each other across a trough (Si–F and Ge–H)", "note": "Its own record lists a doubt.", "r²SCAN+rVV10": 3.04, "HSE06-D3(BJ)": 2.9, "rev-vdW-DF2": 2.9, "RPBE": 2.58}, {"member": "at two top atoms that face each other across a trough (Si–F and Si–H)", "note": "No saddle was found. Its own record lists a doubt.", "r²SCAN+rVV10": 3.31, "HSE06-D3(BJ)": 3.17, "rev-vdW-DF2": 3.22, "RPBE": 3.03}], "agreement": {"margin": 0.03, "all methods but RPBE": {"on_each_member's_sign": {"agree": 3, "disagree": 0}, "on_each_pair's_order": {"agree": 3, "disagree": 0}}, "all methods": {"on_each_member's_sign": {"agree": 3, "disagree": 0}, "on_each_pair's_order": {"agree": 3, "disagree": 0}}, "HSE06-D3(BJ) against r²SCAN+rVV10": {"on_each_member's_sign": {"agree": 3, "disagree": 0}, "on_each_pair's_order": {"agree": 3, "disagree": 0}, "mean_difference": -0.133, "mean_absolute_difference_as_percent_of_the_mean_size": 4.7, "mean_absolute_difference_in_changes_between_members_as_percent_of_their_mean_size": 1.7}, "rev-vdW-DF2 against r²SCAN+rVV10": {"on_each_member's_sign": {"agree": 3, "disagree": 0}, "on_each_pair's_order": {"agree": 3, "disagree": 0}, "mean_difference": -0.12, "mean_absolute_difference_as_percent_of_the_mean_size": 4.3, "mean_absolute_difference_in_changes_between_members_as_percent_of_their_mean_size": 4.2}, "RPBE against r²SCAN+rVV10": {"on_each_member's_sign": {"agree": 3, "disagree": 0}, "on_each_pair's_order": {"agree": 3, "disagree": 0}, "mean_difference": -0.383, "mean_absolute_difference_as_percent_of_the_mean_size": 13.6, "mean_absolute_difference_in_changes_between_members_as_percent_of_their_mean_size": 15.0}}}, {"quantity": "the reaction energy, in eV", "methods_and_checks": [{"for": ["at two top atoms that face each other across a trough (Ge–F and Ge–H)"], "about": "Plane-wave PAW DFT on slabs in the DFT code, with no zero-point terms. A learned potential proposed the structures, r²SCAN+rVV10 converged them, and any other method is a single point on those. This sort of step missed our check against measurements. Against 6 measured barriers to the desorption of H₂ from Si, Ge and diamond, and of HCl and HBr from Ge, with zero-point terms added and the lowest of our mechanisms for each, r²SCAN+rVV10 was off by 0.33 eV on average (15% of their mean size), and too high in 4. On the same structures the error was 0.34 eV (15%) in HSE06-D3(BJ), 0.43 eV (19%) in rev-vdW-DF2, 0.49 eV (21%) in RPBE. Of 8 differences over 0.3 eV between those cases, r²SCAN+rVV10 had the right sign in 8, and was off by 0.63 eV (39%) on average. Most of the references rest on desorption peaks with an assumed prefactor, and are uncertain by about 15%. The largest misses, on diamond, are each for one mechanism. RPBE has no dispersion term, so can put a state that dispersion binds, as it does a large adsorbed molecule, far too high. The methods' agreement is therefore also counted without it."}, {"for": ["at two top atoms that face each other across a trough (Si–F and Ge–H)", "at two top atoms that face each other across a trough (Si–F and Si–H)"], "about": "Plane-wave PAW DFT on slabs in the DFT code, with no zero-point terms. A learned potential proposed the structures, r²SCAN+rVV10 converged them, and any other method is a single point on those. This sort of step missed our check against measurements. Against 6 measured barriers to the desorption of H₂ from Si, Ge and diamond, and of HCl and HBr from Ge, with zero-point terms added and the lowest of our mechanisms for each, r²SCAN+rVV10 was off by 0.33 eV on average (15% of their mean size), and too high in 4. On the same structures the error was 0.34 eV (15%) in HSE06-D3(BJ), 0.43 eV (19%) in rev-vdW-DF2, 0.49 eV (21%) in RPBE. Of 8 differences over 0.3 eV between those cases, r²SCAN+rVV10 had the right sign in 8, and was off by 0.63 eV (39%) on average. Most of the references rest on desorption peaks with an assumed prefactor, and are uncertain by about 15%. The largest misses, on diamond, are each for one mechanism. RPBE has no dispersion term, so can put a state that dispersion binds, as it does a large adsorbed molecule, far too high. The methods' agreement is therefore also counted without it. A value “on a cluster” is a hybrid's on the slab, corrected to the named method on a cluster that is cut from it, and so isn't independent of that hybrid's."}], "members": [{"member": "at two top atoms that face each other across a trough (Ge–F and Ge–H)", "r²SCAN+rVV10": 2.11, "HSE06-D3(BJ)": 1.99, "rev-vdW-DF2": 1.98, "RPBE": 1.7}, {"member": "at two top atoms that face each other across a trough (Si–F and Ge–H)", "note": "Its own record lists a doubt.", "r²SCAN+rVV10": 3.04, "HSE06-D3(BJ)": 2.9, "rev-vdW-DF2": 2.9, "RPBE": 2.58}, {"member": "at two top atoms that face each other across a trough (Si–F and Si–H)", "note": "Its own record lists a doubt.", "r²SCAN+rVV10": 3.31, "HSE06-D3(BJ)": 3.15, "rev-vdW-DF2": 3.22, "RPBE": 2.89}], "agreement": {"margin": 0.03, "all methods but RPBE": {"on_each_member's_sign": {"agree": 3, "disagree": 0}, "on_each_pair's_order": {"agree": 3, "disagree": 0}}, "all methods": {"on_each_member's_sign": {"agree": 3, "disagree": 0}, "on_each_pair's_order": {"agree": 3, "disagree": 0}}, "HSE06-D3(BJ) against r²SCAN+rVV10": {"on_each_member's_sign": {"agree": 3, "disagree": 0}, "on_each_pair's_order": {"agree": 3, "disagree": 0}, "mean_difference": -0.14, "mean_absolute_difference_as_percent_of_the_mean_size": 5.0, "mean_absolute_difference_in_changes_between_members_as_percent_of_their_mean_size": 3.3}, "rev-vdW-DF2 against r²SCAN+rVV10": {"on_each_member's_sign": {"agree": 3, "disagree": 0}, "on_each_pair's_order": {"agree": 3, "disagree": 0}, "mean_difference": -0.12, "mean_absolute_difference_as_percent_of_the_mean_size": 4.3, "mean_absolute_difference_in_changes_between_members_as_percent_of_their_mean_size": 4.2}, "RPBE against r²SCAN+rVV10": {"on_each_member's_sign": {"agree": 3, "disagree": 0}, "on_each_pair's_order": {"agree": 3, "disagree": 0}, "mean_difference": -0.43, "mean_absolute_difference_as_percent_of_the_mean_size": 15.2, "mean_absolute_difference_in_changes_between_members_as_percent_of_their_mean_size": 4.2}}}]}